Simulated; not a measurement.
{"formula": "NaBa3TaO6", "space_group": "R-3c", "property": "Seebeck coefficient against doping and temperature", "of": {"carriers": "electrons"}, "method": {"name": "Boltzmann equation at a constant relaxation time, on HSE06's bands with spin–orbit coupling, as our own script fitted them to its levels and r²SCAN's", "program": "The DFT code and BoltzTraP2 26.3.1", "known_error": "In our only tests with gaps over 1 eV in r²SCAN, on three oxides and TiCoSb, whose gaps reach 2.2 eV, it fell short of all 14 measured coefficients, typically by a third."}, "notes": ["BoltzTraP2 interpolated the bands from 101 k-points that symmetry leaves distinct, and misses further points near the edges by about 2 meV.", "Each mass is that of one parabolic band with as many electrons and the same conductivity or Seebeck coefficient.", "The values without an axis are for grains of all orientations side by side.", "While one sign of carrier conducts, the coefficient depends on how the relaxation time changes with energy, and not on its length. The second set of values has scattering in proportion to the density of states, which in doped crystals missed measurements by more, nearly always falling short, and sometimes had the wrong sign.", "The highest power factor is sought among the dopings of 10¹⁷ to 10²¹ per cm³ that give the coefficient the carriers' own sign, and leave the Fermi level within 0.5 eV of the gap.", "Doping only moves the Fermi level in the static crystal's bands, which is crude at 10²¹ per cm³. Phonon drag and polarons are left out, and whether the crystal can be so doped or so heated isn't calculated.", "The remaining notes are on the crystal's structure and ground state.", "In a wide-gap oxide of Ti, V, Nb, Ta, Mo or W, the gap in r²SCAN is typically 0 to 15% below the measured edge of absorption, by our tests."], "structure": {"cell": {"a": 10.296, "c": 11.936}, "sites": [["Na", "6a", 0, 0, 0.25], ["Ba", "18e", 0.3513, 0, 0.25], ["Ta", "6b", 0, 0, 0], ["O", "36f", 0.0202, 0.1683, 0.4021]], "relaxed_in": "r²SCAN", "starting_structure": "a calculated one from the Materials Project"}, "values": {"net_doping_per_cm3": [1e+18, 1e+19, 1e+20, 1e+21], "seebeck_coefficient_microvolt_per_K": {"300 K": [-593, -396, -206, -63], "600 K": [-678, -480, -284, -101], "900 K": [-715, -516, -319, -123]}, "seebeck_coefficient_with_scattering_by_density_of_states_microvolt_per_K": {"300 K": [-535, -339, -154, -37], "600 K": [-627, -429, -235, -73], "900 K": [-677, -478, -282, -101]}, "seebeck_coefficient_by_axis_microvolt_per_K": {"a": {"300 K": [-585, -388, -197, -41], "600 K": [-658, -459, -262, -74], "900 K": [-694, -496, -298, -105]}, "c": {"300 K": [-600, -402, -214, -76], "600 K": [-692, -494, -298, -114], "900 K": [-726, -528, -330, -131]}}, "conductivity_over_relaxation_time_1e18_per_ohm_m_s": {"300 K": [0.029, 0.29, 2.9, 23], "600 K": [0.025, 0.25, 2.5, 21], "900 K": [0.021, 0.21, 2.1, 18]}, "conductivity_over_relaxation_time_by_axis_1e18_per_ohm_m_s": {"a": {"300 K": [0.02, 0.19, 1.9, 13], "600 K": [0.015, 0.15, 1.4, 10], "900 K": [0.011, 0.11, 1.1, 8.3]}, "c": {"300 K": [0.048, 0.48, 4.8, 45], "600 K": [0.045, 0.45, 4.5, 42], "900 K": [0.041, 0.41, 4.0, 37]}}, "fermi_level_above_the_conduction_band_bottom_eV": {"300 K": [-0.11, -0.05, 0.02, 0.14], "600 K": [-0.29, -0.17, -0.04, 0.13], "900 K": [-0.48, -0.3, -0.12, 0.1]}, "conductivity_mass_in_electron_masses": {"300 K": [0.97, 0.97, 0.99, 1.2], "600 K": [1.1, 1.1, 1.1, 1.4], "900 K": [1.3, 1.3, 1.3, 1.6]}, "seebeck_mass_in_electron_masses": {"300 K": [2.2, 2.2, 2.2, 2.2], "600 K": [2.1, 2.1, 2.1, 1.8], "900 K": [1.9, 1.9, 1.8, 1.6]}, "highest_power_factor_over_relaxation_time_1e10_W_per_m_K2_s": {"300 K": 14, "600 K": 27, "900 K": 32}, "doping_at_that_power_factor_per_cm3": {"300 K": 3e+20, "600 K": 4e+20, "900 K": 5e+20}, "seebeck_coefficient_at_that_power_factor_microvolt_per_K": {"300 K": -138, "600 K": -169, "900 K": -185}, "gap_of_these_bands_eV": 4.93}, "ground_state": {"method": "r²SCAN", "program": "dft", "energy_above_hull_meV_per_atom": 0, "magnetic_order": "none"}, "notes_on_the_results": {"notes": ["The bands are r²SCAN's, corrected by a fit to HSE06's own levels at 36 k-points. Near the edges the fit misses a point that is left out of it by about 2 meV, on average.", "The bands have a gap of 4.93 eV, against a gap of 3.90 eV in r²SCAN with spin–orbit coupling.", "Within 0.3 eV of their bottom, the conduction bands have minima at the zone-boundary point k = (0.5, 0.5, 0) (3 valleys), at Γ (one valley, 0.29 eV higher) and at a point near k = (0, 0, 0.85) (2 valleys, 0.30 eV higher). Here k is in the reciprocal axes of the conventional cell. Valleys with a barrier of under 15 meV between them count as one."]}, "run_times": {"this_property": ["r²SCAN+SOC single point with band energies, 4 runs (22 atoms, 32 k-points): from 14 s (bands at 6 k-points) to 64 s (bands at 77 k-points) on 16 vCPUs, summing to 3.2 min.", "Gaussian-process model of a hybrid's correction to the bands, 3 runs: 1 to 2 s each on 4 vCPUs (Intel Xeon), summing to 4 s.", "HSE06+SOC single point with band energies, 5 runs (22 atoms, 3×3×3 k-mesh, bands at 6 k-points, light settings): 2.2 to 2.7 min each on 32 vCPUs, summing to 13 min.", "BoltzTraP2, band interpolation and Boltzmann transport (22 atoms, 24 bands, 101 irreducible k-points): 6 s on 4 vCPUs (Intel Xeon).", "BoltzTraP2, band interpolation and search for valleys (22 atoms, 24 bands, 101 irreducible k-points): 3 s on 4 vCPUs (Intel Xeon).", "Together these used 7.5 vCPU-hours."]}}